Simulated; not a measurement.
{"material": "amorphous Si₇₅Ca₂₅ oxynitride with 51% N", "nominal_atomic_percent": {"Ca": 10.44, "N": 29.7, "O": 28.54, "Si": 31.32}, "how_its_cells_were_made": "The learned potential PET-MAD-S 1.6 cooled 6 melts of about 101 atoms (starting temperature 3800 to 4200 K) at 83 to 92 K/ps, with its pressure corrected to DFT's, to 45% of their starting temperature, and then to 300 K in a few ps. VASP, in r²SCAN+rVV10 without spin, then relaxed each glass's atoms and volume at 0 K. Springs kept the hot anions from pairing. So fast a quench leaves more disorder than a real glass has, and the composition may really crystallise or unmix.", "cell": "Number 4 of 6. One cell's values scatter about the glass's.", "atoms_in_the_cell": {"Ca": 11, "N": 30, "O": 30, "Si": 32}, "structure": {"method": "A learned potential's quench, last relaxed in r²SCAN+rVV10 by our DFT code.", "cubic_cell_side_angstrom": 10.881, "positions_angstrom": {"Ca": [[1.52, 5.23, 5.8], [6.67, 7.71, 9.84], [8.1, 10.29, 0.87], [0.81, 0.3, 9.71], [9.3, 2.78, 6.72], [7.16, 10.68, 4.67], [7.56, 3.62, 2.33], [0.42, 6.99, 0.4], [3.56, 8.71, 10.18], [4.24, 4.55, 10.6], [5.93, 7.42, 2.9]], "N": [[9.81, 0.91, 0.37], [6.04, 8.68, 5.29], [1.58, 0.44, 1.03], [10.72, 6.9, 7.3], [5.64, 9.92, 10.64], [4.04, 3.77, 4.71], [1.38, 4.76, 3.55], [4.09, 8.76, 1.73], [10.13, 8.48, 2.07], [3.38, 10.06, 5.58], [0.88, 0.39, 5.38], [1.76, 9.49, 3.39], [6.15, 6.41, 6.99], [6.02, 3.72, 6.78], [4.09, 2.21, 6.96], [6.94, 1.06, 7.4], [8.37, 7.1, 5.64], [8.53, 4.8, 7.64], [3.29, 10.55, 8.46], [10.41, 0.19, 3.05], [3.13, 1.15, 3.49], [3.87, 5.28, 2.09], [10.5, 8.85, 5.0], [0.32, 4.15, 7.59], [0.27, 2.72, 2.0], [1.19, 9.29, 7.33], [8.69, 3.61, 0.29], [0.41, 2.95, 10.18], [3.82, 8.02, 6.98], [4.48, 0.74, 1.15]], "O": [[5.22, 2.86, 2.77], [10.04, 8.77, 9.11], [10.82, 2.74, 4.61], [6.71, 1.46, 10.25], [9.32, 6.15, 1.0], [9.69, 10.35, 7.1], [8.17, 10.47, 9.31], [10.38, 6.07, 4.86], [4.31, 1.75, 9.58], [7.84, 4.64, 5.17], [7.56, 8.08, 1.09], [3.75, 7.73, 4.15], [5.64, 1.5, 5.01], [7.66, 8.58, 7.69], [9.01, 2.0, 8.95], [9.42, 4.48, 3.3], [9.95, 5.71, 9.63], [7.18, 5.69, 10.37], [2.78, 2.8, 1.03], [8.97, 1.1, 5.11], [2.59, 4.22, 9.28], [3.7, 5.27, 6.97], [4.55, 6.71, 9.25], [8.21, 6.75, 3.2], [1.97, 7.13, 2.19], [1.83, 1.9, 8.31], [6.19, 5.2, 3.25], [1.45, 4.99, 0.89], [1.53, 7.81, 9.54], [6.4, 10.19, 2.52]], "Si": [[8.83, 7.44, 1.86], [4.54, 6.6, 7.63], [0.51, 8.09, 8.34], [8.87, 9.52, 8.23], [0.0, 9.36, 3.29], [7.19, 4.98, 6.71], [4.77, 4.47, 3.22], [4.36, 8.62, 5.42], [4.42, 2.16, 4.06], [5.22, 0.72, 10.48], [2.94, 1.24, 1.65], [0.07, 1.0, 1.61], [9.63, 2.43, 10.5], [1.24, 3.36, 0.74], [7.6, 1.12, 8.91], [3.39, 1.35, 8.26], [2.91, 9.54, 7.19], [7.01, 7.75, 6.33], [0.06, 3.78, 3.32], [10.04, 5.34, 8.02], [8.67, 5.19, 10.65], [5.82, 2.0, 6.66], [2.89, 8.34, 2.82], [8.79, 5.72, 4.37], [10.44, 1.14, 4.48], [10.01, 7.38, 5.76], [2.32, 10.78, 4.43], [2.23, 5.47, 2.33], [4.36, 3.87, 6.4], [0.15, 9.97, 6.18], [5.15, 10.05, 1.46], [1.3, 3.44, 8.78]]}}, "density": {"method": "The volume that VASP's r²SCAN+rVV10 gave after the learned potential's quench.", "known_error": "It was 4% from the measured density (root mean square) in 45 oxide glasses and dense films.", "g_per_cm3": 2.89}, "thermal_conductivity": {"method": "Calculated by the harmonic theory of Allen and Feldman, in r²SCAN+rVV10 without spin, by our plane-wave PAW DFT code. That relaxed the cell's atoms again at its volume, to 0.003 eV/Å, and found its force constants by perturbation theory, at 500 eV and Γ. They were interpolated to 4×4×4 wavevectors, with the long-ranged forces of the Born charges. A mode's diffusivity sums its couplings to the others by the heat flux, and we gave that sum's delta function a Gaussian's standard deviation of 1.5 meV, which is four spacings of the lower half of the modes. The modes have Bose–Einstein statistics, and the structure is frozen at every temperature. Anharmonicity, the long free paths of sound waves, any electrons' heat and a film's interfaces are left out.", "known_error": "It usually reads low, and it failed its check on films. For about 55 bulk oxide glasses at room temperature, it gave a median 0.8 of the measured value, and 0.65 to 1.1 for eight in ten. About a quarter of those were measured as diffusivities, which we multiplied by our own heat capacities. For 19 oxide and nitride films the median was 0.8 too, but that range was 0.5 to 1.6, and it predicted the changes between one laboratory's films no better than assuming none. In–Zn and In–Ga–Zn oxides read 0.45 to 0.75, and no oxide of Hf or Zr could be checked. Other temperatures are nearly unchecked, and the cold values can be much lower still, as Si₃N₄'s was at 100 K.", "at_300_k_w_per_m_k": 1.03, "along_x_y_and_z_at_300_k_w_per_m_k": [1.11, 1.07, 0.927], "by_temperature_w_per_m_k": {"100 K": 0.458, "150 K": 0.678, "200 K": 0.835, "250 K": 0.949, "300 K": 1.03, "400 K": 1.15, "500 K": 1.22, "600 K": 1.26}}, "dielectric_response": {"method": "Perturbation theory in r²SCAN+rVV10 by our DFT code, on a shifted 2×2×2 mesh, with the ions' part from the harmonic modes at Γ. One soft mode can dominate that part in a cell.", "known_error": "These weren't themselves checked against measurements. In 356 oxide cells both constants were a median 2% above those of a method in VASP, whose static constant erred by about 25% against measured oxides. That one was 1.6 to 1.8 times too high for five of nine films with much La or Zr, and only 0.4 to 0.6 of the four highest measured constants, those of Nb₂O₅, SrTa₂O₆, LaLuO₃ and a bismuth borate.", "electronic_dielectric_constant": 3.29, "static_dielectric_constant": 9.26, "mean_born_charges_e": {"Ca": 2.44, "N": -2.28, "O": -1.94, "Si": 3.12}}, "run_times": ["r²SCAN+rVV10 relaxation, perturbation theory with a field and Allen–Feldman sums in our DFT code (103 atoms): 396 s on 16 vCPUs (AMD EPYC)."]}